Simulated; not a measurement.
{"formula": "Ni2MnSb", "space_group": "Fm-3m", "property": "Bader charges", "method": {"name": "r²SCAN, with Bader's analysis of the density", "program": "our DFT code", "known_error": "In our tests on over 100 crystals, our DFT code's and VASP's mean charges of an element differed by 0.01 e in the median, and by about 0.3 e at most, in perchlorates, where our DFT code's match a calculation with all the electrons."}, "notes": ["A Bader charge is not an oxidation state: in a salt it's usually smaller, and in an alloy it also counts how the atoms share the space.", "Our own script averages the atoms' charges, and gives any maximum of the density on a bond between two like atoms of a non-metal or metalloid to those atoms.", "Electrons between the atoms, as in an electride, count as an atom's unless the density has a maximum there.", "The values leave out spin–orbit coupling.", "The remaining notes are on the crystal's structure and ground state.", "r²SCAN can give a metal moments that are too large, or that the real one lacks, and can choose the wrong order."], "structure": {"cell": {"a": 6.029}, "sites": [["Ni", "8c", 0.25, 0.25, 0.25], ["Mn", "4a", 0, 0, 0], ["Sb", "4b", 0.5, 0.5, 0.5]], "relaxed_in": "r²SCAN", "starting_structure": "a measured one from the Crystallography Open Database"}, "values": {"mean_charges_e": {"Ni": -0.33, "Mn": 0.73, "Sb": -0.07}, "mean_basin_volumes_Å3": {"Ni": 12.6, "Mn": 11.0, "Sb": 18.6}}, "ground_state": {"method": "r²SCAN", "program": "our DFT code", "energy_above_hull_meV_per_atom": 109, "magnetic_order": "ferromagnetic"}, "run_times": {"this_property": ["Our DFT code, r²SCAN single point with Bader charges (4 atoms, 16×16×16 k-mesh, spin-polarised): 26 s on 4 vCPUs (AMD EPYC)."]}}